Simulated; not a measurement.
{"formula": "ZrV2O6", "space_group": "Cm", "property": "relaxed structure and formation energy", "method": {"name": "r²SCAN+U (U = 1 eV on V)", "program": "dft", "known_error": "On oxides and halides with a U in our tests, it missed measured formation enthalpies by 0.03 eV per atom and volumes by 1% on average. Its competing phases and elements may have used any of our builds. Put on one zero, their energies agreed within 0.13 meV per atom in nine of ten, but about one magnetic run in fifty ended in another state."}, "notes": ["A learned potential took the relaxation's first steps, and DFT finished it. No distortion of lower symmetry was looked for, except any that an order of spins or orbitals brings, so the crystal may be unstable against one.", "The hull is built from a list of measured and predicted phases of these elements, in the same method. Most of those were relaxed by a learned potential and then loosely by DFT, which in a few left the potential's cell as it was.", "The energies of the metals with a U, and of O₂, F₂ and Cl₂, each have a shift that is fitted to measured formation enthalpies.", "A label such as V1 counts that element's sites, in the structure's order.", "The formation energy is relative to ω-Zr (not its usual form), V's fitted energy and O₂'s fitted energy.", "Our list of phases has no other structure of this formula, so none was compared.", "Its gap is called direct or indirect in the zone of the magnetic cell, which is twice as large as the crystal's primitive cell and folds its bands.", "In our tests on six oxides and oxyhalides of Ti or V with one d electron, the gap in r²SCAN with a U was 0.1 to 0.7 eV too narrow in three, but about 0.8 too wide in the three whose measured gaps are only 0.1 to 0.2 eV.", "r²SCAN+U can choose the wrong magnetic order, or give one to a crystal that really has none.", "A U can give moments to a compound with one d electron that really has none, as it does the metal SrVO₃, and VO₂, whose ions really pair."], "caution": "Some of these results are doubtful; see the notes after them.", "values": {"formation_energy_eV_per_atom": -2.86, "energy_above_hull_meV_per_atom": 63, "band_gap_eV": 1.19, "gap_is_direct": false, "least_direct_gap_eV": 1.25, "density_g_per_cm3": 4.72, "volume_Å3_per_atom": 11.29, "magnetic_order": "antiferromagnetic", "kind_of_order_is_decided_in_this_method": true, "net_moment_μB_per_formula_unit": 0.0, "dimensions_of_bonding": 3, "is_polar": true, "nearest_neighbours_Å": {"V–O": 1.76, "Zr–O": 2.09}, "neighbours": {"Zr": "7 O at 2.09 to 2.36 Å [1 more O at 2.86 Å]", "V1 and V2": "6 O at 1.76 to 2.17 Å", "O1 and O6": "2 V (1 at 1.76 and 1 at 2.15 to 2.17 Å) and 1 Zr at 2.09 to 2.13 Å", "O2": "3 V (2 at 1.92 and 1 at 2.10 Å) and 1 Zr at 2.36 Å", "O3 and O4": "1 V at 1.83 to 1.84 Å and 2 Zr at 2.14 to 2.24 Å", "O5": "3 V (2 at 1.91 and 1 at 2.00 Å)"}, "shortest_distances_of_other_pairs_Å": {"V–V": 3.1, "Zr–V": 3.29, "Zr–Zr": 3.64}, "lowest_mixture_of_other_formulas": [{"formula": "VO2", "space_group": "P2_1/c", "share_of_atoms": 0.667, "formation_energy_eV_per_atom": -2.465, "structure_is_from": "our own calculations"}, {"formula": "ZrO2", "space_group": "P2_1/c", "share_of_atoms": 0.333, "formation_energy_eV_per_atom": -3.841, "structure_is_from": "the Materials Project"}], "energy_above_that_mixture_meV_per_atom": 63}, "structure": {"cell": {"a": 9.677, "b": 3.642, "c": 6.553, "beta": 118.35}, "sites": [["Zr", "2a", 0, 0, 0], ["V", "2a", 0.165, 0, 0.6087], ["V", "2a", 0.8012, 0, 0.3581], ["O", "2a", 0.0132, 0, 0.6849], ["O", "2a", 0.2367, 0, 0.3525], ["O", "2a", 0.3469, 0, 0.8836], ["O", "2a", 0.6303, 0, 0.0659], ["O", "2a", 0.7109, 0, 0.5765], ["O", "2a", 0.9512, 0, 0.278]], "relaxed_in": "r²SCAN+U (U = 1 eV on V)", "before_relaxation": {"source": "a calculated one from the Alexandria database", "space_group": "Cm", "cell": {"a": 9.837, "b": 3.718, "c": 6.631, "beta": 118.47}, "sites": [["Zr", "2a", 0, 0, 0], ["V", "2a", 0.1577, 0, 0.5999], ["V", "2a", 0.7965, 0, 0.3585], ["O", "2a", 0.0035, 0, 0.6777], ["O", "2a", 0.231, 0, 0.3452], ["O", "2a", 0.3416, 0, 0.8702], ["O", "2a", 0.6241, 0, 0.0614], ["O", "2a", 0.6968, 0, 0.5598], ["O", "2a", 0.9445, 0, 0.2688]]}}, "notes_on_the_results": {"notes": ["Through its 7 O, Zr shares edges with 2 Zr and 3 V, and corners with 5 V. Through its 6 O, V1 shares edges with 1 Zr and 3 V, and corners with 3 Zr and 2 V (V–O–V 145°). Through its 6 O, V2 shares edges with 2 Zr and 3 V, and corners with 2 Zr and 2 V (V–O–V 143°).", "Occupations of the d shells' natural orbitals, out of 1 for each spin, with U = 1 eV on V: V1, majority 0.98, 0.34, 0.30, 0.25, 0.23 and minority 0.29, 0.28, 0.19 × 2, 0.12; V2, majority 0.98, 0.35, 0.29, 0.24, 0.23 and minority 0.31, 0.28, 0.19 × 2, 0.10.", "The electrons with a U may settle in several states, and this is the lowest that a search found in this cell."]}, "run_times": {"relaxation_and_ground_state": ["The learned potential PET-OMat, first guess at the structure, which DFT may not use (9 atoms): 9 s on 4 vCPUs (AMD EPYC).", "r²SCAN+U single point, 19 runs: from 4 s (9 atoms, 108 k-points, light settings) to 2.4 min (18 atoms, 200 k-points, spin-polarised) on 4 vCPUs, summing to 9.8 min.", "r²SCAN+U single point (9 atoms, 108 k-points, spin-polarised): 3 s on one H100 GPU.", "r²SCAN+U single point, 8 runs (spin-polarised): from 8 s (18 atoms, 36 k-points, light settings) to 25 s (36 atoms, 36 k-points, light settings) on 16 vCPUs (AMD EPYC), summing to 92 s.", "r²SCAN+U search for the lowest filling of the orbitals, 2 runs (spin-polarised, light settings): 19 s (18 atoms, 12 k-points) and 23 s (9 atoms, 30 k-points) on 4 vCPUs (Intel Xeon).", "r²SCAN+U relaxation (9 atoms, 192 k-points, spin-polarised, 7 steps): 25 s on 4 vCPUs (AMD EPYC).", "r²SCAN+U relaxation (18 atoms, 48 k-points, spin-polarised, 7 steps): 14 s on 16 vCPUs (AMD EPYC).", "r²SCAN+U single point with band energies (18 atoms, 200 k-points, bands at 191 k-points, spin-polarised): 37 s on 16 vCPUs (AMD EPYC).", "r²SCAN+U single point with band energies (18 atoms, 200 k-points, bands at 75 k-points, spin-polarised): 4 s on one H100 GPU.", "r²SCAN+U single point with band energies (18 atoms, 200 k-points, bands at 45 k-points, spin-polarised): 1.9 min on 4 vCPUs (Intel Xeon 6975P-C).", "Together these used 90 vCPU-minutes and 7 s of an H100."]}}